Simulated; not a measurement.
{"formula": "Sr2RuO5", "space_group": "Pnma", "property": "shifts of the vibrations at Γ with pressure", "method": {"name": "harmonic modes at Γ, from force constants by displacements in r²SCAN, in cells with 1% less and more volume, with the shape and atoms relaxed, in the same magnetic order", "program": "The DFT code, with our own scripts for the modes and their slopes", "known_error": "We haven't tested a magnet's slopes against measurement, but in 14 insulators without moments, half of 62 measured slopes, all under 10 cm⁻¹ per GPa, were met within 0.4."}, "notes": ["A Grüneisen parameter is −d ln ν/d ln V, and a slope is that times the frequency over the bulk modulus, both at zero pressure and 0 K.", "A line whose frequency is imaginary or zero is given no shift.", "In our tests, two codes' Grüneisen parameters differed by up to 0.15 for lines above 170 cm⁻¹, and mostly by up to 0.4 for those from 90 to 150, and none under 90 was compared. For a line near 90 cm⁻¹ that pressure softens fast, they were −5.9 and −4.4.", "Polar modes are taken at their transverse frequencies.", "The magnetic order lowers the symmetry, and so splits some lines. Their means are given.", "A negative frequency is an imaginary one.", "The remaining notes are on the crystal's structure and ground state.", "r²SCAN can choose the wrong magnetic order, or give one to a crystal that really has none."], "caution": "Some of these results are doubtful; see the notes after them.", "values": {"highest_mode_slope_cm-1_per_GPa": null, "highest_mode_gruneisen_parameter": null, "least_gruneisen_parameter_of_modes_from_50_cm-1": null, "modes": [{"frequency_cm-1": -182, "symmetry": "Au", "allowed_in": "neither Raman nor infrared", "gruneisen_parameter": null, "slope_cm-1_per_GPa": null, "kinetic_energy_and_motion": "O 77%, Ru 19%"}, {"frequency_cm-1": -167, "symmetry": "B2u", "allowed_in": "infrared", "gruneisen_parameter": null, "slope_cm-1_per_GPa": null, "kinetic_energy_and_motion": "O 83%"}, {"frequency_cm-1": -22, "symmetry": "Au", "allowed_in": "neither Raman nor infrared", "gruneisen_parameter": null, "slope_cm-1_per_GPa": null, "kinetic_energy_and_motion": "O 87%"}, {"frequency_cm-1": 51, "symmetry": "B2u", "allowed_in": "infrared", "gruneisen_parameter": null, "slope_cm-1_per_GPa": null, "kinetic_energy_and_motion": "O 96%"}, {"frequency_cm-1": 53, "symmetry": "B3g", "allowed_in": "Raman", "gruneisen_parameter": null, "slope_cm-1_per_GPa": null, "kinetic_energy_and_motion": "Sr 58%, O 34%"}, {"frequency_cm-1": 59, "symmetry": "B1u", "allowed_in": "infrared", "gruneisen_parameter": null, "slope_cm-1_per_GPa": null, "kinetic_energy_and_motion": "Sr 54%, Ru 26%, O 20%"}, {"frequency_cm-1": 67, "symmetry": "B1g", "allowed_in": "Raman", "gruneisen_parameter": null, "slope_cm-1_per_GPa": null, "kinetic_energy_and_motion": "Sr 78%"}, {"frequency_cm-1": 68, "symmetry": "B2g", "allowed_in": "Raman", "gruneisen_parameter": null, "slope_cm-1_per_GPa": null, "kinetic_energy_and_motion": "Sr 66%, O 18%, Ru 16%"}, {"frequency_cm-1": 71, "symmetry": "Ag", "allowed_in": "Raman", "gruneisen_parameter": null, "slope_cm-1_per_GPa": null, "kinetic_energy_and_motion": "Sr 80%"}, {"frequency_cm-1": 75, "symmetry": "Au", "allowed_in": "neither Raman nor infrared", "gruneisen_parameter": null, "slope_cm-1_per_GPa": null, "kinetic_energy_and_motion": "O 41%, Sr 31%, Ru 28%"}, {"frequency_cm-1": 88, "symmetry": "B3u", "allowed_in": "infrared", "gruneisen_parameter": null, "slope_cm-1_per_GPa": null, "kinetic_energy_and_motion": "Sr 96%"}, {"frequency_cm-1": 90, "symmetry": "Ag", "allowed_in": "Raman", "gruneisen_parameter": null, "slope_cm-1_per_GPa": null, "kinetic_energy_and_motion": "Sr 96%"}, {"frequency_cm-1": 97, "symmetry": "B3g", "allowed_in": "Raman", "gruneisen_parameter": null, "slope_cm-1_per_GPa": null, "kinetic_energy_and_motion": "Sr 68%, O 26%"}, {"frequency_cm-1": 98, "symmetry": "B3u", "allowed_in": "infrared", "gruneisen_parameter": null, "slope_cm-1_per_GPa": null, "kinetic_energy_and_motion": "Sr 66%, O 26%"}, {"frequency_cm-1": 98, "symmetry": "B1g", "allowed_in": "Raman", "gruneisen_parameter": null, "slope_cm-1_per_GPa": null, "kinetic_energy_and_motion": "Sr 99%"}, {"frequency_cm-1": 100, "symmetry": "Au", "allowed_in": "neither Raman nor infrared", "gruneisen_parameter": null, "slope_cm-1_per_GPa": null, "kinetic_energy_and_motion": "Sr 80%, O 18%"}, {"frequency_cm-1": 105, "symmetry": "B1u", "allowed_in": "infrared", "gruneisen_parameter": null, "slope_cm-1_per_GPa": null, "kinetic_energy_and_motion": "Sr 48%, O 35%, Ru 17%"}, {"frequency_cm-1": 108, "symmetry": "B2g", "allowed_in": "Raman", "gruneisen_parameter": null, "slope_cm-1_per_GPa": null, "kinetic_energy_and_motion": "Sr 83%"}, {"frequency_cm-1": 117, "symmetry": "B2u", "allowed_in": "infrared", "gruneisen_parameter": null, "slope_cm-1_per_GPa": null, "kinetic_energy_and_motion": "O 64%, Sr 32%"}, {"frequency_cm-1": 123, "symmetry": "B3u", "allowed_in": "infrared", "gruneisen_parameter": null, "slope_cm-1_per_GPa": null, "kinetic_energy_and_motion": "Sr 69%, O 22%"}, {"frequency_cm-1": 130, "symmetry": "B3g", "allowed_in": "Raman", "gruneisen_parameter": null, "slope_cm-1_per_GPa": null, "kinetic_energy_and_motion": "O 46%, Sr 41%"}, {"frequency_cm-1": 130, "symmetry": "Ag", "allowed_in": "Raman", "gruneisen_parameter": null, "slope_cm-1_per_GPa": null, "kinetic_energy_and_motion": "Sr 87%"}, {"frequency_cm-1": 130, "symmetry": "B1u", "allowed_in": "infrared", "gruneisen_parameter": null, "slope_cm-1_per_GPa": null, "kinetic_energy_and_motion": "Sr 80%"}, {"frequency_cm-1": 132, "symmetry": "Au", "allowed_in": "neither Raman nor infrared", "gruneisen_parameter": null, "slope_cm-1_per_GPa": null, "kinetic_energy_and_motion": "O 50%, Sr 42%"}, {"frequency_cm-1": 133, "symmetry": "B2g", "allowed_in": "Raman", "gruneisen_parameter": null, "slope_cm-1_per_GPa": null, "kinetic_energy_and_motion": "Sr 70%, O 16%"}, {"frequency_cm-1": 137, "symmetry": "Ag", "allowed_in": "Raman", "gruneisen_parameter": null, "slope_cm-1_per_GPa": null, "kinetic_energy_and_motion": "Sr 76%"}, {"frequency_cm-1": 140, "symmetry": "B1g", "allowed_in": "Raman", "gruneisen_parameter": null, "slope_cm-1_per_GPa": null, "kinetic_energy_and_motion": "O 73%, Ru 27%"}, {"frequency_cm-1": 143, "symmetry": "B2u", "allowed_in": "infrared", "gruneisen_parameter": null, "slope_cm-1_per_GPa": null, "kinetic_energy_and_motion": "Sr 79%"}, {"frequency_cm-1": 149, "symmetry": "B3u", "allowed_in": "infrared", "gruneisen_parameter": null, "slope_cm-1_per_GPa": null, "kinetic_energy_and_motion": "Sr 54%, Ru 26%, O 21%"}, {"frequency_cm-1": 153, "symmetry": "B1u", "allowed_in": "infrared", "gruneisen_parameter": null, "slope_cm-1_per_GPa": null, "kinetic_energy_and_motion": "Sr 66%, O 19%"}, {"frequency_cm-1": 156, "symmetry": "Ag", "allowed_in": "Raman", "gruneisen_parameter": null, "slope_cm-1_per_GPa": null, "kinetic_energy_and_motion": "O 45%, Ru 33%, Sr 23%"}, {"frequency_cm-1": 161, "symmetry": "B3u", "allowed_in": "infrared", "gruneisen_parameter": null, "slope_cm-1_per_GPa": null, "kinetic_energy_and_motion": "Ru 51%, Sr 25%, O 24%"}, {"frequency_cm-1": 163, "symmetry": "B2g", "allowed_in": "Raman", "gruneisen_parameter": null, "slope_cm-1_per_GPa": null, "kinetic_energy_and_motion": "Sr 86%"}, {"frequency_cm-1": 165, "symmetry": "Au", "allowed_in": "neither Raman nor infrared", "gruneisen_parameter": null, "slope_cm-1_per_GPa": null, "kinetic_energy_and_motion": "O 48%, Sr 32%, Ru 20%"}, {"frequency_cm-1": 167, "symmetry": "B2u", "allowed_in": "infrared", "gruneisen_parameter": null, "slope_cm-1_per_GPa": null, "kinetic_energy_and_motion": "O 44%, Ru 28%, Sr 28%"}, {"frequency_cm-1": 167, "symmetry": "B2g", "allowed_in": "Raman", "gruneisen_parameter": null, "slope_cm-1_per_GPa": null, "kinetic_energy_and_motion": "Sr 52%, Ru 27%, O 21%"}, {"frequency_cm-1": 168, "symmetry": "B1u", "allowed_in": "infrared", "gruneisen_parameter": null, "slope_cm-1_per_GPa": null, "kinetic_energy_and_motion": "O 67%, Sr 17%, Ru 16%"}, {"frequency_cm-1": 169, "symmetry": "B3u", "allowed_in": "infrared", "gruneisen_parameter": null, "slope_cm-1_per_GPa": null, "kinetic_energy_and_motion": "O 61%, Sr 29%"}, {"frequency_cm-1": 181, "symmetry": "B3g", "allowed_in": "Raman", "gruneisen_parameter": null, "slope_cm-1_per_GPa": null, "kinetic_energy_and_motion": "O 75%, Sr 21%"}, {"frequency_cm-1": 184, "symmetry": "B1g", "allowed_in": "Raman", "gruneisen_parameter": null, "slope_cm-1_per_GPa": null, "kinetic_energy_and_motion": "O 96%"}, {"frequency_cm-1": 187, "symmetry": "B1u", "allowed_in": "infrared", "gruneisen_parameter": null, "slope_cm-1_per_GPa": null, "kinetic_energy_and_motion": "Sr 73%"}, {"frequency_cm-1": 213, "symmetry": "B3g", "allowed_in": "Raman", "gruneisen_parameter": null, "slope_cm-1_per_GPa": null, "kinetic_energy_and_motion": "O 59%, Ru 30%"}, {"frequency_cm-1": 219, "symmetry": "Ag", "allowed_in": "Raman", "gruneisen_parameter": null, "slope_cm-1_per_GPa": null, "kinetic_energy_and_motion": "Ru 46%, Sr 31%, O 23%"}, {"frequency_cm-1": 221, "symmetry": "B2g", "allowed_in": "Raman", "gruneisen_parameter": null, "slope_cm-1_per_GPa": null, "kinetic_energy_and_motion": "Ru 42%, Sr 34%, O 24%"}, {"frequency_cm-1": 243, "symmetry": "Au", "allowed_in": "neither Raman nor infrared", "gruneisen_parameter": null, "slope_cm-1_per_GPa": null, "kinetic_energy_and_motion": "O 91%"}, {"frequency_cm-1": 243, "symmetry": "B2u", "allowed_in": "infrared", "gruneisen_parameter": null, "slope_cm-1_per_GPa": null, "kinetic_energy_and_motion": "O 90%"}, {"frequency_cm-1": 261, "symmetry": "B1g", "allowed_in": "Raman", "gruneisen_parameter": null, "slope_cm-1_per_GPa": null, "kinetic_energy_and_motion": "O 96%"}, {"frequency_cm-1": 279, "symmetry": "B1g", "allowed_in": "Raman", "gruneisen_parameter": null, "slope_cm-1_per_GPa": null, "kinetic_energy_and_motion": "Ru 46%, O 38%, Sr 16%"}, {"frequency_cm-1": 294, "symmetry": "B3g", "allowed_in": "Raman", "gruneisen_parameter": null, "slope_cm-1_per_GPa": null, "kinetic_energy_and_motion": "O 69%, Ru 29%"}, {"frequency_cm-1": 294, "symmetry": "Au", "allowed_in": "neither Raman nor infrared", "gruneisen_parameter": null, "slope_cm-1_per_GPa": null, "kinetic_energy_and_motion": "O 91%"}, {"frequency_cm-1": 295, "symmetry": "B3u", "allowed_in": "infrared", "gruneisen_parameter": null, "slope_cm-1_per_GPa": null, "kinetic_energy_and_motion": "O 92%"}, {"frequency_cm-1": 295, "symmetry": "Ag", "allowed_in": "Raman", "gruneisen_parameter": null, "slope_cm-1_per_GPa": null, "kinetic_energy_and_motion": "O 71%, Ru 27%"}, {"frequency_cm-1": 299, "symmetry": "B1u", "allowed_in": "infrared", "gruneisen_parameter": null, "slope_cm-1_per_GPa": null, "kinetic_energy_and_motion": "O 89%"}, {"frequency_cm-1": 303, "symmetry": "B2g", "allowed_in": "Raman", "gruneisen_parameter": null, "slope_cm-1_per_GPa": null, "kinetic_energy_and_motion": "O 58%, Ru 39%"}, {"frequency_cm-1": 303, "symmetry": "B2u", "allowed_in": "infrared", "gruneisen_parameter": null, "slope_cm-1_per_GPa": null, "kinetic_energy_and_motion": "O 93%"}, {"frequency_cm-1": 317, "symmetry": "Ag", "allowed_in": "Raman", "gruneisen_parameter": null, "slope_cm-1_per_GPa": null, "kinetic_energy_and_motion": "O 85%"}, {"frequency_cm-1": 327, "symmetry": "B1u", "allowed_in": "infrared", "gruneisen_parameter": null, "slope_cm-1_per_GPa": null, "kinetic_energy_and_motion": "O 76%, Ru 19%"}, {"frequency_cm-1": 329, "symmetry": "B3g", "allowed_in": "Raman", "gruneisen_parameter": null, "slope_cm-1_per_GPa": null, "kinetic_energy_and_motion": "O 98%"}, {"frequency_cm-1": 337, "symmetry": "B1g", "allowed_in": "Raman", "gruneisen_parameter": null, "slope_cm-1_per_GPa": null, "kinetic_energy_and_motion": "O 99%"}, {"frequency_cm-1": 342, "symmetry": "B3u", "allowed_in": "infrared", "gruneisen_parameter": null, "slope_cm-1_per_GPa": null, "kinetic_energy_and_motion": "O 75%, Ru 21%"}, {"frequency_cm-1": 346, "symmetry": "B1u", "allowed_in": "infrared", "gruneisen_parameter": null, "slope_cm-1_per_GPa": null, "kinetic_energy_and_motion": "O 81%, Ru 16%"}, {"frequency_cm-1": 347, "symmetry": "B2g", "allowed_in": "Raman", "gruneisen_parameter": null, "slope_cm-1_per_GPa": null, "kinetic_energy_and_motion": "O 98%"}, {"frequency_cm-1": 363, "symmetry": "B3u", "allowed_in": "infrared", "gruneisen_parameter": null, "slope_cm-1_per_GPa": null, "kinetic_energy_and_motion": "O 92%"}, {"frequency_cm-1": 393, "symmetry": "Ag", "allowed_in": "Raman", "gruneisen_parameter": null, "slope_cm-1_per_GPa": null, "kinetic_energy_and_motion": "O 94%"}, {"frequency_cm-1": 395, "symmetry": "B2g", "allowed_in": "Raman", "gruneisen_parameter": null, "slope_cm-1_per_GPa": null, "kinetic_energy_and_motion": "O 88%"}, {"frequency_cm-1": 411, "symmetry": "B3u", "allowed_in": "infrared", "gruneisen_parameter": null, "slope_cm-1_per_GPa": null, "kinetic_energy_and_motion": "O 97%"}, {"frequency_cm-1": 413, "symmetry": "Au", "allowed_in": "neither Raman nor infrared", "gruneisen_parameter": null, "slope_cm-1_per_GPa": null, "kinetic_energy_and_motion": "O 100%"}, {"frequency_cm-1": 415, "symmetry": "Ag", "allowed_in": "Raman", "gruneisen_parameter": null, "slope_cm-1_per_GPa": null, "kinetic_energy_and_motion": "O 91%"}, {"frequency_cm-1": 416, "symmetry": "B2u", "allowed_in": "infrared", "gruneisen_parameter": null, "slope_cm-1_per_GPa": null, "kinetic_energy_and_motion": "O 100%"}, {"frequency_cm-1": 417, "symmetry": "B2g", "allowed_in": "Raman", "gruneisen_parameter": null, "slope_cm-1_per_GPa": null, "kinetic_energy_and_motion": "O 94%"}, {"frequency_cm-1": 424, "symmetry": "B1u", "allowed_in": "infrared", "gruneisen_parameter": null, "slope_cm-1_per_GPa": null, "kinetic_energy_and_motion": "O 97%"}, {"frequency_cm-1": 455, "symmetry": "B3u", "allowed_in": "infrared", "gruneisen_parameter": null, "slope_cm-1_per_GPa": null, "kinetic_energy_and_motion": "O 95%"}, {"frequency_cm-1": 458, "symmetry": "B1u", "allowed_in": "infrared", "gruneisen_parameter": null, "slope_cm-1_per_GPa": null, "kinetic_energy_and_motion": "O 92%"}, {"frequency_cm-1": 500, "symmetry": "Au", "allowed_in": "neither Raman nor infrared", "gruneisen_parameter": null, "slope_cm-1_per_GPa": null, "kinetic_energy_and_motion": "O 100%; stretches Ru–O"}, {"frequency_cm-1": 502, "symmetry": "B2u", "allowed_in": "infrared", "gruneisen_parameter": null, "slope_cm-1_per_GPa": null, "kinetic_energy_and_motion": "O 100%; stretches Ru–O"}, {"frequency_cm-1": 541, "symmetry": "B3u", "allowed_in": "infrared", "gruneisen_parameter": null, "slope_cm-1_per_GPa": null, "kinetic_energy_and_motion": "O 99%; stretches Ru–O"}, {"frequency_cm-1": 542, "symmetry": "B1u", "allowed_in": "infrared", "gruneisen_parameter": null, "slope_cm-1_per_GPa": null, "kinetic_energy_and_motion": "O 99%; stretches Ru–O"}, {"frequency_cm-1": 556, "symmetry": "Au", "allowed_in": "neither Raman nor infrared", "gruneisen_parameter": null, "slope_cm-1_per_GPa": null, "kinetic_energy_and_motion": "O 97%; stretches Ru–O"}, {"frequency_cm-1": 569, "symmetry": "B2u", "allowed_in": "infrared", "gruneisen_parameter": null, "slope_cm-1_per_GPa": null, "kinetic_energy_and_motion": "O 95%; stretches Ru–O"}, {"frequency_cm-1": 582, "symmetry": "Ag", "allowed_in": "Raman", "gruneisen_parameter": null, "slope_cm-1_per_GPa": null, "kinetic_energy_and_motion": "O 88%; stretches Ru–O"}, {"frequency_cm-1": 583, "symmetry": "B2g", "allowed_in": "Raman", "gruneisen_parameter": null, "slope_cm-1_per_GPa": null, "kinetic_energy_and_motion": "O 88%; stretches Ru–O"}, {"frequency_cm-1": 597, "symmetry": "B3g", "allowed_in": "Raman", "gruneisen_parameter": null, "slope_cm-1_per_GPa": null, "kinetic_energy_and_motion": "O 92%; stretches Ru–O"}, {"frequency_cm-1": 604, "symmetry": "B1g", "allowed_in": "Raman", "gruneisen_parameter": null, "slope_cm-1_per_GPa": null, "kinetic_energy_and_motion": "O 90%; stretches Ru–O"}, {"frequency_cm-1": 613, "symmetry": "B1u", "allowed_in": "infrared", "gruneisen_parameter": null, "slope_cm-1_per_GPa": null, "kinetic_energy_and_motion": "O 88%; stretches Ru–O"}, {"frequency_cm-1": 648, "symmetry": "Ag", "allowed_in": "Raman", "gruneisen_parameter": null, "slope_cm-1_per_GPa": null, "kinetic_energy_and_motion": "O 85%; stretches Ru–O"}, {"frequency_cm-1": 653, "symmetry": "B3u", "allowed_in": "infrared", "gruneisen_parameter": null, "slope_cm-1_per_GPa": null, "kinetic_energy_and_motion": "O 87%; stretches Ru–O"}, {"frequency_cm-1": 658, "symmetry": "B2g", "allowed_in": "Raman", "gruneisen_parameter": null, "slope_cm-1_per_GPa": null, "kinetic_energy_and_motion": "O 93%; stretches Ru–O"}, {"frequency_cm-1": 682, "symmetry": "B1u", "allowed_in": "infrared", "gruneisen_parameter": null, "slope_cm-1_per_GPa": null, "kinetic_energy_and_motion": "O 91%; stretches Ru–O"}, {"frequency_cm-1": 686, "symmetry": "B3u", "allowed_in": "infrared", "gruneisen_parameter": null, "slope_cm-1_per_GPa": null, "kinetic_energy_and_motion": "O 90%; stretches Ru–O"}, {"frequency_cm-1": 712, "symmetry": "B1u", "allowed_in": "infrared", "gruneisen_parameter": null, "slope_cm-1_per_GPa": null, "kinetic_energy_and_motion": "O 96%; stretches Ru–O"}, {"frequency_cm-1": 728, "symmetry": "B2g", "allowed_in": "Raman", "gruneisen_parameter": null, "slope_cm-1_per_GPa": null, "kinetic_energy_and_motion": "O 87%; stretches Ru–O"}, {"frequency_cm-1": 748, "symmetry": "Ag", "allowed_in": "Raman", "gruneisen_parameter": null, "slope_cm-1_per_GPa": null, "kinetic_energy_and_motion": "O 95%; stretches Ru–O"}, {"frequency_cm-1": 752, "symmetry": "B3u", "allowed_in": "infrared", "gruneisen_parameter": null, "slope_cm-1_per_GPa": null, "kinetic_energy_and_motion": "O 93%; stretches Ru–O"}], "bulk_modulus_GPa": 99, "percent_change_of_axes_for_1_percent_of_volume": {"a": 0.41, "b": 0.32, "c": 0.26}}, "structure": {"cell": {"a": 7.058, "b": 5.542, "c": 10.857}, "sites": [["Sr", "4c", 0.0351, 0.25, 0.2062], ["Sr", "4c", 0.3136, 0.25, 0.9167], ["Ru", "4c", 0.3091, 0.25, 0.5638], ["O", "4a", 0, 0, 0], ["O", "4c", 0.2266, 0.25, 0.3971], ["O", "4c", 0.4657, 0.25, 0.6987], ["O", "8d", 0.1504, 0.0056, 0.6144]], "relaxed_in": "r²SCAN", "starting_structure": "a calculated one from the Alexandria database"}, "ground_state": {"method": "r²SCAN", "program": "dft", "energy_above_hull_meV_per_atom": 14, "magnetic_order": "antiferromagnetic"}, "notes_on_the_results": {"notes": ["In frozen waves, with the same functional and other k-points, the mode nearest to the one at 182i cm⁻¹ lies at 164i, so that frequency is doubtful.", "An imaginary frequency means that in r²SCAN the crystal would distort along that vibration. Moving the atoms along the vibration at 182i cm⁻¹ would lower the space group to P2_12_12_1.", "No shift counts as a value, since the structure is unstable as calculated.", "Its harmonic spectrum, by frozen waves, has a mode of 164i cm⁻¹ at Γ, so the crystal may distort at 0 K, and all of this is for the undistorted structure.", "The remaining notes are on the crystal's structure and ground state.", "In its magnetic order, a distortion shifts atoms by up to 0.01 Å, which is averaged out in the structure that is given.", "Without a U, the gap in r²SCAN of a compound with moments on an open d shell can be several times too narrow.", "The ground state leaves out spin–orbit coupling, which is strong on Ru, and can change or remove the moments, and with them the order and any gap."]}, "run_times": {"this_property": ["r²SCAN relaxation in a fixed cell, 7 runs (64 atoms, 54 k-points, spin-polarised): from 74 s (1 step) to 5.8 min (7 steps) on 16 vCPUs (AMD EPYC), summing to 29 min.", "r²SCAN finite-difference Γ-point phonons with their ground state, 3 runs (64 atoms, 54 k-points, spin-polarised): 94 to 98 min each on 16 vCPUs (AMD EPYC), summing to 4.8 h.", "Together these used 84 vCPU-hours."]}}